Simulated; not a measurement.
{"formula": "Cs2ReCl4F2", "space_group": "C2/m", "property": "relaxed structure and formation energy", "method": {"name": "r²SCAN+rVV10", "program": "dft"}, "notes": ["A learned potential took the relaxation's first steps, and DFT finished it. No distortion of lower symmetry was looked for, except any that an order of spins or orbitals brings, so the crystal may be unstable against one.", "The values with spin–orbit coupling rest on a further run, with no atom moved and the spins started along c. All the others leave it out.", "The hull is built from a list of measured and predicted phases of these elements, in the same method. Most of those were relaxed by a learned potential and then loosely by DFT, which in a few left the potential's cell as it was.", "In our tests the cohesive energies of 22 transition metals missed by 0.4 eV per atom on average, and a compound carries its elements' errors in proportion.", "The formation energy is relative to bcc Cs, hcp Re, Cl₂ molecules and F₂ molecules.", "Our list of phases has no other structure of this formula, so none was compared.", "Its gap is called direct or indirect in the zone of the magnetic cell, which is twice as large as the crystal's primitive cell and folds its bands.", "Without a U, the gap in r²SCAN+rVV10 of a compound with moments on an open d shell can be several times too narrow.", "With spin–orbit coupling a gap in r²SCAN+rVV10 is usually too narrow, so it needn't be nearer the real one than the gap without.", "The magnetic orders were compared without spin–orbit coupling, which is strong on Re, and can change which is lowest.", "r²SCAN+rVV10 can choose the wrong magnetic order, or give one to a crystal that really has none."], "structure": {"cell": {"a": 11.76, "b": 6.96, "c": 5.817, "beta": 100.93}, "sites": [["Cs", "4i", 0.3287, 0, 0.6682], ["Re", "2a", 0, 0, 0], ["Cl", "8j", 0.0899, 0.2405, 0.8095], ["F", "4i", 0.1347, 0, 0.2562]], "relaxed_in": "r²SCAN+rVV10", "before_relaxation": {"source": "a calculated one, made by putting other elements into a structure from the Materials Project or the Crystallography Open Database and relaxing it with the learned potential PET-OMat", "space_group": "C2/m", "cell": {"a": 12.098, "b": 7.267, "c": 6.083, "beta": 102.53}, "sites": [["Cs", "4i", 0.3263, 0, 0.6766], ["Re", "2a", 0, 0, 0], ["Cl", "8j", 0.0862, 0.2326, 0.8182], ["F", "4i", 0.1349, 0, 0.2534]]}}, "values": {"formation_energy_eV_per_atom": -2.047, "energy_above_hull_meV_per_atom": 42, "cohesive_energy_eV_per_atom": 3.89, "band_gap_eV": 1.77, "gap_is_direct": true, "least_direct_gap_eV": 1.77, "density_g_per_cm3": 4.49, "volume_Å3_per_atom": 25.97, "magnetic_order": "antiferromagnetic", "kind_of_order_is_decided_in_this_method": true, "net_moment_μB_per_formula_unit": 0.0, "formation_energy_with_spin_orbit_eV_per_atom": -2.04, "band_gap_with_spin_orbit_eV": 1.63, "dimensions_of_bonding": 3, "is_polar": false, "nearest_neighbours_Å": {"Re–F": 1.96, "Re–Cl": 2.36, "Cs–F": 2.98}, "neighbours": {"Cs": "3 F (1 at 2.98 and 2 at 3.52 Å) and 8 Cl at 3.50 to 3.59 Å", "Re": "2 F at 1.96 Å (180° apart) and 4 Cl at 2.36 Å [ReF₂Cl₄ octahedron]", "Cl": "1 Re at 2.36 Å and 4 Cs at 3.50 to 3.59 Å", "F": "1 Re at 1.96 Å and 3 Cs (1 at 2.98 and 2 at 3.52 Å)"}, "lowest_mixture_of_other_formulas": [{"formula": "Cs2ReCl6", "space_group": "Fm-3m", "share_of_atoms": 0.667, "formation_energy_eV_per_atom": -1.718, "structure_is_from": "the Materials Project"}, {"formula": "Cs2ReF6", "space_group": "P-3m1", "share_of_atoms": 0.333, "formation_energy_eV_per_atom": -2.833, "structure_is_from": "the Materials Project"}], "energy_above_that_mixture_meV_per_atom": 42}, "notes_on_the_results": {"on_the_method": {"known_error": "On compounds with a large volume per atom in our tests, it missed measured formation enthalpies by 0.06 eV per atom and volumes by 1.7% on average. Its competing phases and elements may have used any of our builds. Put on one zero, their energies agreed within 0.13 meV per atom in nine of ten, but about one magnetic run in fifty ended in another state."}}, "run_times": {"relaxation_and_ground_state": ["r²SCAN+rVV10 single point, 9 runs: from 7 s (9 atoms, 30 k-points, light settings) to 19 s (18 atoms, 16 k-points, spin-polarised, light settings) on 4 vCPUs (Intel Xeon), summing to 2.0 min.", "r²SCAN+rVV10 single point, 5 runs (spin-polarised): from 8 s (9 atoms, 189 k-points) to 23 s (18 atoms, 96 k-points) on 16 vCPUs, summing to 66 s.", "r²SCAN+rVV10 relaxation (9 atoms, 48 k-points, spin-polarised, 6 steps): 11 s on 16 vCPUs (Intel Xeon).", "r²SCAN+rVV10 single point with band energies, 3 runs (18 atoms, spin-polarised): from 16 s (18 k-points, bands at 13 k-points) to 59 s (96 k-points, bands at 93 k-points) on 16 vCPUs (Intel Xeon), summing to 1.9 min.", "r²SCAN+rVV10+SOC single point with band energies, 2 runs (18 atoms, 18 k-points): 26 s (with a search for the band edges over many further k-points) and 42 s (bands at 13 k-points) on 16 vCPUs.", "Together these used 78 vCPU-minutes."]}}